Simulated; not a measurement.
{"material": "amorphous SiO₂/largely crystalline HfO₂ with an oxide layer of 75% Y and 25% Mg", "family": "dipole layers between amorphous silica and largely crystalline hafnia", "design": {"dopant": "Mg", "codopant": "Y", "share": 75}, "added_cations_1e14_per_cm2": {"Mg": 1.81, "Y": 5.44}, "method": "Learned potentials made this structure. NEP89 quenched the two films, and PET-MAD relaxed them, and then, with every mass set to 25 u, melted the middle of the stack at 5000 K, held it at 3200 K for 4.5 ps, cooled it to 1400 K in 9 ps and then to 100 K, and relaxed it. r²SCAN at 500 eV (PAW, Γ point, dipole correction) then relaxed it for up to 12 steps, towards 0.12 eV/Å. Atoms tagged 0 stayed where the potentials put them, and those tagged 2 moved as one body. The undoped stacks' and crystalline oxides' values were calculated beforehand in the DFT code, with the same PAW files. A threshold shift is the vacuum step of a blank, which is the same stack with a layer of HfO₂, less this stack's.", "check_against_measurements": "This method missed its check: for six elements, differences between mean shifts were 0.32 V off, where 0.25 was allowed and predicting no change gives 0.44. That supports a large change's direction, and not its size. The other quantities are unchecked. Measured with Y alone, in other stacks: −0.14 V for 0.1 nm of its oxide, and −0.22 V for 0.7 nm (Zheng et al., IEEE Transactions on Electron Devices, 2022).", "limits": "There is no silicon channel, gate metal or fixed charge, and the layer was put at the interface by hand. The potentials have no explicit long-range electrostatics. PET-MAD's energies favour large dipoles more than r²SCAN's do, so it probably exaggerates differences between layers. The slab's free faces can set its gap. The melt's height is fixed by an assumed volume for each oxide, which the added thickness mostly repeats.", "note": "This is one small glass. Its step scatters from glass to glass by 0.6 to 1.2 V, depending on the layer, so only the mean of many is a prediction. A state's shares are as the DFT code divides it among the atoms, and another division would give other shares.", "zero_of_the_shifts": "The blank only adds HfO₂ to HfO₂, which should shift nothing, yet its vacuum step lies 0.26 ± 0.05 V from that of the stack with no layer, for an unknown cause. So the zero of these shifts is unsure by about that much, and those from the blank were mostly more negative than the measured ones.", "threshold_shift_of_all_cells_V": {"mean": -0.417, "standard_error": 0.074, "cells": 127, "mean_from_the_stack_with_no_layer": -0.151}, "r2SCAN": {"vacuum_step_hafnia_less_silica_eV": -1.054, "slab_gap_eV": 4.343, "highest_filled_state_shares": {"Si": 0.0, "O": 0.95, "Hf": 0.05, "Y": 0.0, "Mg": 0.0}, "lowest_empty_state_shares": {"Si": 0.05, "O": 0.55, "Hf": 0.09, "Y": 0.31, "Mg": 0.01}, "threshold_shift_V": -0.64, "largest_force_left_eV_per_angstrom": 0.058, "dopants": {"Mg": {"effective_coordination_number": 4.35, "oxygen_bond_angstrom": 2.041, "share_of_its_oxygens_on_Si": 0.78, "share_of_its_oxygens_on_Hf": 0.44}, "Y": {"effective_coordination_number": 5.23, "oxygen_bond_angstrom": 2.272, "share_of_its_oxygens_on_Si": 0.6, "share_of_its_oxygens_on_Hf": 0.6}}, "Si_O_Si_bridges": 37, "oxygens_on_one_Si": 22, "O_O_bonds": 0}, "structure_from_the_learned_potentials": {"cell_angstrom": [10.5, 10.5, 29.0], "elements": "Si O O O O O Si O O O O O Si Si O Si O O O Si O O O Si O Si Si Si O O Si Si O Si Si Si O O O Si Si O Si O O Si O O O O O Si O Si O O O O Si O Si O Si O O O O O O O O O O O O O O O Hf Hf O O O O O Hf Hf Hf Hf O O O O O O O Hf O Hf Hf O Hf O Hf Hf O O O O O Hf O O O O O O Hf O O O Hf O O Hf Hf O Hf O O Hf O Hf Hf O Hf O O O O O O Hf Hf O Y Y O O O Y O Y Mg O Y O O O Y O O Mg", "tags": "1101111100111111100001001000011101100010000010000010101010100010111001111112221212212121112122112122222122211121121221121211111222122122111222111111111111111111111", "positions_angstrom": [[8.677, 1.604, 14.072], [0.557, 10.109, 14.945], [5.498, 1.942, 7.78], [5.222, 8.115, 12.053], [7.708, 2.495, 13.17], [3.536, 7.626, 10.248], [2.438, 6.675, 9.43], [9.913, 7.346, 18.639], [8.62, 5.064, 6.68], [3.021, 6.167, 7.986], [3.38, 0.974, 12.366], [9.948, 5.05, 11.019], [4.918, 8.554, 10.537], [6.641, 3.147, 12.17], [1.214, 6.215, 12.779], [0.588, 4.799, 16.808], [7.438, 4.027, 11.075], [2.45, 4.68, 5.777], [6.457, 4.384, 8.009], [3.416, 8.642, 6.241], [3.221, 0.674, 7.42], [8.241, 5.804, 9.229], [1.993, 8.897, 7.037], [6.089, 3.212, 6.958], [3.553, 4.165, 14.721], [8.752, 9.887, 7.302], [2.376, 6.126, 6.471], [6.188, 8.374, 7.792], [5.011, 3.895, 5.954], [3.643, 1.799, 9.902], [10.382, 9.75, 13.514], [4.433, 1.097, 11.171], [9.232, 0.253, 6.002], [8.359, 5.37, 10.79], [0.153, 8.344, 17.61], [0.744, 7.982, 7.564], [3.233, 3.182, 7.772], [9.786, 8.64, 7.474], [1.11, 7.555, 9.102], [7.53, 5.58, 7.796], [8.826, 3.444, 6.581], [0.48, 1.343, 7.62], [0.002, 1.269, 6.06], [3.533, 9.895, 5.211], [2.097, 5.486, 10.497], [3.462, 3.5, 6.173], [7.404, 2.807, 6.11], [4.726, 8.61, 7.174], [8.807, 0.345, 8.621], [3.287, 2.171, 5.266], [7.867, 6.53, 11.761], [3.953, 1.818, 8.322], [1.204, 9.874, 12.558], [2.821, 0.724, 5.814], [2.09, 1.833, 14.78], [9.991, 2.781, 5.653], [5.773, 1.95, 11.472], [9.069, 2.975, 8.123], [5.069, 4.725, 14.441], [6.768, 6.92, 7.374], [9.789, 1.638, 8.68], [0.836, 6.633, 6.633], [0.921, 5.096, 11.662], [7.237, 9.408, 7.128], [4.742, 10.148, 10.514], [10.44, 1.774, 10.122], [1.235, 3.627, 12.329], [3.229, 7.18, 5.56], [1.272, 0.677, 5.299], [9.437, 8.454, 13.526], [5.618, 4.03, 13.074], [6.045, 8.304, 9.409], [1.002, 4.157, 19.6], [8.786, 5.433, 20.157], [6.188, 2.093, 19.636], [10.066, 5.409, 23.74], [2.009, 5.415, 23.779], [7.577, 3.667, 21.971], [2.983, 9.951, 18.49], [0.86, 0.159, 23.36], [6.179, 8.746, 15.495], [10.103, 3.659, 21.783], [2.01, 8.908, 23.78], [4.378, 7.063, 17.411], [4.81, 5.421, 23.721], [9.987, 0.291, 19.593], [3.441, 8.914, 22.245], [9.588, 3.68, 19.466], [2.027, 2.524, 18.853], [6.303, 8.412, 19.779], [4.812, 1.92, 23.723], [8.759, 9.141, 20.143], [10.102, 7.161, 21.783], [4.851, 7.166, 21.763], [3.838, 3.41, 17.968], [7.886, 6.62, 14.877], [8.694, 5.417, 22.267], [1.684, 8.256, 18.311], [8.693, 1.917, 22.267], [0.861, 7.162, 23.362], [7.579, 7.169, 21.972], [6.102, 0.169, 23.355], [4.81, 8.918, 23.719], [2.604, 7.456, 16.39], [0.862, 3.66, 23.362], [2.322, 0.161, 21.962], [4.85, 3.664, 21.767], [3.538, 8.701, 20.044], [10.197, 9.887, 17.703], [3.382, 5.611, 20.103], [6.103, 3.668, 23.354], [0.368, 5.176, 15.251], [7.502, 0.125, 18.018], [7.25, 5.418, 23.784], [4.963, 10.396, 18.222], [2.325, 3.664, 21.965], [10.066, 8.917, 23.739], [6.39, 0.087, 19.616], [2.49, 1.209, 17.352], [2.012, 1.91, 23.779], [4.822, 1.173, 15.604], [6.103, 7.168, 23.352], [5.999, 5.437, 19.566], [8.816, 1.855, 20.2], [4.794, 7.053, 19.492], [6.336, 6.71, 16.117], [1.504, 0.443, 19.557], [3.442, 1.913, 22.248], [7.253, 1.92, 23.789], [7.575, 0.17, 21.973], [5.015, 3.624, 19.649], [7.25, 8.92, 23.785], [3.441, 5.416, 22.247], [3.512, 2.602, 16.095], [2.322, 7.164, 21.96], [8.693, 8.919, 22.266], [7.363, 6.997, 17.705], [9.718, 4.547, 17.642], [2.992, 9.394, 16.517], [4.85, 0.167, 21.766], [10.07, 1.91, 23.736], [10.101, 0.157, 21.78], [8.026, 7.243, 19.495], [6.332, 0.019, 16.356], [10.439, 2.012, 18.42], [1.289, 6.381, 19.713], [2.785, 10.26, 14.371], [7.851, 0.762, 15.193], [9.483, 0.578, 13.018], [3.467, 2.194, 20.171], [0.34, 1.272, 16.332], [1.441, 3.382, 16.743], [7.238, 7.826, 13.24], [9.925, 6.815, 14.658], [1.659, 5.844, 17.495], [3.345, 6.877, 12.747], [5.886, 4.676, 15.828], [5.025, 6.334, 14.125], [2.79, 7.945, 14.437], [1.163, 1.484, 11.751], [9.867, 2.465, 14.742], [0.419, 7.757, 16.146], [1.101, 3.594, 14.324]]}, "structure_after_r2SCAN": {"cell_angstrom": [10.5, 10.5, 29.0], "elements": "Si O O O O O Si O O O O O Si Si O Si O O O Si O O O Si O Si Si Si O O Si Si O Si Si Si O O O Si Si O Si O O Si O O O O O Si O Si O O O O Si O Si O Si O O O O O O O O O O O O O O O Hf Hf O O O O O Hf Hf Hf Hf O O O O O O O Hf O Hf Hf O Hf O Hf Hf O O O O O Hf O O O O O O Hf O O O Hf O O Hf Hf O Hf O O Hf O Hf Hf O Hf O O O O O O Hf Hf O Y Y O O O Y O Y Mg O Y O O O Y O O Mg", "tags": "1101111100111111100001001000011101100010000010000010101010100010111001111112221212212121112122112122222122211121121221121211111222122122111222111111111111111111111", "positions_angstrom": [[8.822, 1.583, 13.909], [0.756, 10.122, 14.777], [5.498, 1.942, 7.78], [5.25, 8.236, 12.024], [7.92, 2.492, 12.956], [3.58, 7.639, 10.219], [2.46, 6.703, 9.42], [10.123, 7.418, 18.504], [8.62, 5.064, 6.68], [3.021, 6.167, 7.986], [3.594, 1.0, 12.347], [9.99, 5.12, 11.005], [4.938, 8.598, 10.498], [6.792, 3.126, 12.024], [1.276, 6.276, 12.732], [0.751, 4.848, 16.657], [7.512, 4.057, 10.931], [2.45, 4.68, 5.777], [6.457, 4.384, 8.009], [3.416, 8.642, 6.241], [3.221, 0.674, 7.42], [8.305, 5.849, 9.177], [1.993, 8.897, 7.037], [6.089, 3.212, 6.958], [3.774, 4.274, 14.599], [8.752, 9.887, 7.302], [2.376, 6.126, 6.471], [6.188, 8.374, 7.792], [5.011, 3.895, 5.954], [3.648, 1.838, 9.91], [10.588, 9.787, 13.335], [4.559, 1.117, 11.096], [9.232, 0.253, 6.002], [8.407, 5.421, 10.735], [0.352, 8.386, 17.44], [0.744, 7.982, 7.564], [3.233, 3.182, 7.772], [9.786, 8.64, 7.474], [1.124, 7.574, 9.105], [7.53, 5.58, 7.796], [8.826, 3.444, 6.581], [0.48, 1.343, 7.62], [0.002, 1.269, 6.06], [3.533, 9.895, 5.211], [2.147, 5.503, 10.472], [3.462, 3.5, 6.173], [7.404, 2.807, 6.11], [4.726, 8.61, 7.174], [8.807, 0.345, 8.621], [3.287, 2.171, 5.266], [7.861, 6.568, 11.682], [3.953, 1.818, 8.322], [1.412, 9.912, 12.384], [2.821, 0.724, 5.814], [2.232, 1.878, 14.616], [9.991, 2.781, 5.653], [5.936, 1.93, 11.299], [9.069, 2.975, 8.123], [5.312, 4.754, 14.308], [6.768, 6.92, 7.374], [9.789, 1.638, 8.68], [0.836, 6.633, 6.633], [0.966, 5.143, 11.631], [7.237, 9.408, 7.128], [4.76, 10.189, 10.354], [10.47, 1.793, 10.105], [1.289, 3.662, 12.259], [3.229, 7.18, 5.56], [1.272, 0.677, 5.299], [9.622, 8.511, 13.316], [5.778, 3.96, 12.967], [6.081, 8.297, 9.404], [1.196, 4.216, 19.435], [8.997, 5.491, 19.992], [6.379, 2.166, 19.434], [10.269, 5.475, 23.566], [2.212, 5.48, 23.605], [7.78, 3.732, 21.797], [3.202, 10.009, 18.323], [1.064, 0.225, 23.186], [6.313, 8.747, 15.325], [10.306, 3.724, 21.609], [2.213, 8.974, 23.605], [4.592, 7.088, 17.255], [5.014, 5.486, 23.547], [10.218, 0.354, 19.437], [3.644, 8.979, 22.071], [9.778, 3.73, 19.307], [2.233, 2.598, 18.674], [6.506, 8.483, 19.601], [5.015, 1.986, 23.549], [8.926, 9.245, 19.956], [10.306, 7.226, 21.609], [5.055, 7.231, 21.589], [4.02, 3.462, 17.773], [8.111, 6.722, 14.732], [8.897, 5.482, 22.093], [1.889, 8.303, 18.132], [8.896, 1.982, 22.093], [1.064, 7.227, 23.188], [7.782, 7.234, 21.798], [6.305, 0.234, 23.181], [5.014, 8.984, 23.545], [2.814, 7.478, 16.265], [1.066, 3.726, 23.188], [2.526, 0.226, 21.787], [5.054, 3.73, 21.592], [3.728, 8.746, 19.868], [10.402, 9.93, 17.547], [3.587, 5.667, 19.932], [6.306, 3.733, 23.18], [0.488, 5.201, 15.108], [7.701, 0.206, 17.769], [7.454, 5.484, 23.61], [5.185, 10.441, 18.057], [2.528, 3.73, 21.79], [10.269, 8.982, 23.565], [6.673, 0.151, 19.411], [2.681, 1.258, 17.182], [2.216, 1.976, 23.605], [4.948, 1.192, 15.418], [6.306, 7.234, 23.178], [6.212, 5.5, 19.397], [8.998, 1.889, 20.023], [5.002, 7.113, 19.33], [6.573, 6.738, 15.972], [1.722, 0.494, 19.391], [3.646, 1.979, 22.073], [7.457, 1.986, 23.615], [7.778, 0.236, 21.799], [5.205, 3.688, 19.463], [7.454, 8.985, 23.611], [3.644, 5.481, 22.073], [3.669, 2.653, 15.897], [2.526, 7.229, 21.786], [8.896, 8.985, 22.092], [7.588, 7.09, 17.547], [9.894, 4.603, 17.505], [3.215, 9.424, 16.362], [5.053, 0.232, 21.592], [10.274, 1.976, 23.562], [10.304, 0.222, 21.606], [8.232, 7.306, 19.337], [6.453, 0.028, 16.175], [10.653, 2.067, 18.271], [1.487, 6.433, 19.556], [2.983, 10.274, 14.238], [7.91, 0.679, 14.898], [9.718, 0.636, 12.867], [3.663, 2.273, 19.994], [0.541, 1.263, 16.202], [1.604, 3.428, 16.562], [7.373, 7.941, 13.154], [10.17, 6.868, 14.425], [1.837, 5.881, 17.336], [3.494, 6.815, 12.679], [6.161, 4.708, 15.672], [5.299, 6.352, 13.945], [2.981, 7.93, 14.317], [1.361, 1.525, 11.61], [9.938, 2.44, 14.7], [0.61, 7.791, 15.982], [1.104, 3.561, 14.238]]}, "run_times": ["melt and quench of 2 cells with the learned potential PET-MAD, 64 runs (163 atoms): 2,088 to 6,359 s each on 4 vCPUs (AMD EPYC, Intel Xeon).", "r²SCAN relaxation, 127 runs (163 atoms): 118 to 863 s each on 16 vCPUs (AMD EPYC, Intel Xeon).", "HSE06 single point, 4 runs (163 atoms): 732 to 803 s each on 16 vCPUs (AMD EPYC, Intel Xeon)."]}